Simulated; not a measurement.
{"formula": "MnGaF5·2H2O", "space_group": "Imma", "property": "altermagnetism and spin splitting", "method": {"name": "r²SCAN+U (U = 1.7 eV on Mn)", "program": "dft", "known_error": "Its classing of a given order agreed with a second analysis for all 137 antiferromagnets in our tests, and r²SCAN overstated the largest splitting by 40% in the one metal that we set against photoemission (Yang et al., arXiv:2405.12575)."}, "notes": ["These values belong to the calculated collinear order, which may well not be the real one, and another order would have others.", "A mean splitting is over a k-mesh with points where symmetry allows no splitting, which in our tests made it typically 5% too low, and can hide most of a small one.", "The remaining notes are on the crystal's structure and ground state.", "In our tests on five chlorides and bromides, the gap in r²SCAN with a U was up to 1.5 eV too narrow. We have tested no fluoride, whose gap may be several eV too narrow.", "r²SCAN+U can choose the wrong magnetic order, or give one to a crystal that really has none."], "caution": "Some of these results are doubtful; see the notes after them.", "structure": {"cell": {"a": 7.515, "b": 10.771, "c": 6.6}, "sites": [["Mn", "4a", 0, 0, 0], ["Ga", "4c", 0.25, 0.25, 0.25], ["O", "8h", 0, 0.072, 0.6971], ["H", "16j", 0.1031, 0.0928, 0.6149], ["F", "4e", 0, 0.25, 0.3152], ["F", "16j", 0.2145, 0.1263, 0.0535]], "relaxed_in": "r²SCAN+U (U = 1.7 eV on Mn)", "starting_structure": "a calculated one from the Materials Project"}, "values": {"is_altermagnet": true, "largest_spin_moment_within_a_sphere_μB": 4.29, "wave_type": "d", "mean_splitting_in_the_top_1_eV_of_filled_states_eV": 0.009, "mean_splitting_in_the_bottom_1_eV_of_empty_states_eV": 0.009, "largest_splitting_in_those_filled_states_eV": 0.049, "is_clearly_below_other_sorts_of_order": false, "best_other_order_less_best_altermagnet_meV_per_magnetic_atom": 0.2}, "ground_state": {"method": "r²SCAN+U", "program": "dft", "energy_above_hull_meV_per_atom": 0, "magnetic_order": "antiferromagnetic"}, "notes_on_the_results": {"notes": ["In the calculated order, spins are opposed in all of the Mn–Mn pairs at 5.00 Å and in all at 5.39 Å. The real crystal's pattern can be another.", "It is an altermagnet, of d-wave type. No translation or inversion takes one spin's atoms to the other's, but a twofold rotation does. So the two spins' bands are split, with a sign that changes across two surfaces through Γ. Of the orders that were searched, the best that isn't an altermagnet lies within 0.5 meV per Mn of it, which is too close to rank. That compares the best order of each sort on the structure and k-points of the search's rougher runs, and so leaves out what each gains by relaxing. An order that alternates from cell to cell is no altermagnet. For each of the 4 distinct ways to double the cell, the one that is most like this order was also run, with no atom moved from this order's own relaxed structure. The lowest of those, which alternates across the (101) planes, lies within 0.5 meV per Mn of it, which is too close to rank. The energy that is given for the best other order counts the lowest of the doubled cells too.", "The splittings leave out spin–orbit coupling, and are between each band and the same band of the other spin at its k-point. The largest splitting found in the top 1 eV of the filled states is 0.049 eV, between −0.28 and −0.23 eV from the valence top, at the zone-boundary point k = (0, 0.5, 0.5). Bands are paired in order of energy, which understates a splitting where they cross. Here k is in the reciprocal axes of the conventional cell."]}, "run_times": {"this_property": ["r²SCAN+U single point, 5 runs (spin-polarised): from 18 s (26 atoms, 128 k-points) to 47 s (52 atoms, 64 k-points) on 16 vCPUs (AMD EPYC), summing to 2.6 min."]}}